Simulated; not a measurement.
{"formula": "RbGdS2", "space_group": "R-3m", "property": "band gap", "method": {"name": "HSE06, without phonons or spin–orbit coupling", "program": "dft", "known_error": "In our tests on 150 semiconductors to which it gave 1 to 4 eV, HSE06 missed the measured gap by 0.3 eV on average, and was up to about 1 eV too narrow in ionic ones."}, "notes": ["Whether the gap is direct is judged in the zone of the magnetic cell, which is twice as large as the crystal's primitive cell and folds its bands.", "HSE06 with spin–orbit coupling isn't set up here for magnets.", "The remaining notes are on the crystal's structure and ground state.", "r²SCAN+rVV10 can choose the wrong magnetic order, or give one to a crystal that really has none."], "values": {"band_gap_eV": 3.22, "gap_type": "indirect", "least_direct_gap_eV": 3.32, "band_gap_with_spin_orbit_eV": null}, "measured": ["The measured optical gap is 3.86 eV, at room temperature, from photoluminescence excitation spectra, on an Eu-doped single crystal, taken here to be of the form with space group R-3m (Jarý et al., Materials, 2015).", "A measured optical gap includes the effect of vibrations, which usually narrow it, by as much as 1 eV in the widest gaps. The exciton's binding lowers it too, and only some calculations include that. It can lie above a calculated one where the gap is indirect or forbidden, or where it is read from a Tauc plot, which depends on the kind of transition that is assumed.", "Measured on RbGdS2 (R-3m): band gap 3.86 eV (doped, band edge in photoluminescence excitation)."], "structure": {"cell": {"a": 4.091, "c": 22.829}, "sites": [["Rb", "3a", 0, 0, 0], ["Gd", "3b", 0, 0, 0.5], ["S", "6c", 0, 0, 0.2318]], "relaxed_in": "r²SCAN+rVV10", "starting_structure": "a measured one from the Crystallography Open Database"}, "ground_state": {"method": "r²SCAN+rVV10", "program": "dft", "energy_above_hull_meV_per_atom": 0, "band_gap_eV": 2.63, "magnetic_order": "antiferromagnetic"}, "run_times": {"this_property": ["HSE06 single point with band energies (8 atoms, 36 k-points, bands at 3 k-points, spin-polarised): 52 s on 16 vCPUs (AMD EPYC)."]}}